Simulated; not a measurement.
{"formula": "CaFeP2O7", "space_group": "P-1", "property": "altermagnetism and spin splitting", "method": {"name": "r²SCAN+U (U = 2.5 eV on Fe)", "program": "dft", "known_error": "Its classing of a given order agreed with a second analysis for all 137 antiferromagnets in our tests, so it is as sure as the calculated order and structure."}, "notes": ["These values belong to the calculated collinear order, which may well not be the real one, and another order would have others.", "The remaining notes are on the crystal's structure and ground state.", "In our tests on oxides, the gap in r²SCAN with a U missed measured ones by 0.5 eV on average, and was about as often too wide as too narrow.", "r²SCAN+U can choose the wrong magnetic order, or give one to a crystal that really has none."], "caution": "The crystal's structure or ground state is in some doubt; see the notes after the results.", "structure": {"cell": {"a": 5.93, "b": 6.522, "c": 7.511, "alpha": 81.77, "beta": 86.76, "gamma": 70.23}, "sites": [["Ca", "2i", 0.1905, 0.3361, 0.3288], ["Fe", "2i", 0.2334, 0.8722, 0.8046], ["P", "2i", 0.2683, 0.7905, 0.399], ["P", "2i", 0.3338, 0.3386, 0.8795], ["O", "2i", 0.1246, 0.0118, 0.2982], ["O", "2i", 0.1198, 0.6461, 0.4619], ["O", "2i", 0.1611, 0.5758, 0.8534], ["O", "2i", 0.2262, 0.1787, 0.8234], ["O", "2i", 0.4157, 0.8136, 0.5501], ["O", "2i", 0.4331, 0.2761, 0.0693], ["O", "2i", 0.4448, 0.6541, 0.2537]], "relaxed_in": "r²SCAN+U (U = 2.5 eV on Fe)", "starting_structure": "a calculated one from the Alexandria database"}, "values": {"is_altermagnet": false, "largest_spin_moment_within_a_sphere_μB": 3.42}, "ground_state": {"method": "r²SCAN+U", "program": "dft", "energy_above_hull_meV_per_atom": 16, "magnetic_order": "antiferromagnetic"}, "notes_on_the_results": {"notes": ["In the calculated order, spins are opposed in all of the Fe–Fe pairs at 4.05 Å and in half at 5.24 Å. The real crystal's pattern can be another.", "It isn't an altermagnet, since a translation takes one spin's atoms to the other's, which makes the two spins' bands the same at every k-point. None of the orders that were searched is one.", "The remaining notes are on the crystal's structure and ground state.", "The crystal lies 16 meV per atom above another structure of this formula, one from the Materials Project in space group P-1 too but with its atoms arranged differently."]}}